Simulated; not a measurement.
{"formula": "Bi2Cu2Al2S3Cl8", "space_group": "P6_3/m", "property": "band gap", "method": {"name": "HSE06, without phonons or spin–orbit coupling, but for the values that name the coupling", "program": "dft", "known_error": "In our tests on 56 compounds of Tl, Pb or Bi, HSE06 without spin–orbit coupling missed the measured gap by 0.5 eV on average, and was usually too wide."}, "notes": ["The change that spin–orbit coupling makes to the gap is from HSE06 made self-consistent with it.", "HSE06's band edges weren't searched for again with the coupling, so its gap with that may really be narrower.", "In our tests on 16 gaps under 4 eV, HSE06 with the coupling was 0.2 eV narrower than measured on average, and it can be 1 eV narrower in an ionic crystal."], "caution": "The crystal's structure or ground state is in some doubt; see the notes after the results.", "structure": {"cell": {"a": 6.538, "c": 22.747}, "sites": [["Bi", "4f", "1/3", "2/3", 0.6738], ["Cu", "2a", 0, 0, 0.25], ["Cu", "2c", "1/3", "2/3", 0.25], ["Al", "4f", "1/3", "2/3", 0.0775], ["S", "6h", 0.3532, 0.0203, 0.25], ["Cl", "4f", "1/3", "2/3", 0.515], ["Cl", "12i", 0.0871, 0.7592, 0.1146]], "relaxed_in": "r²SCAN+rVV10", "starting_structure": "a calculated one from the Materials Project"}, "values": {"band_gap_eV": 2.27, "gap_type": "direct", "valence_top_at": "Γ", "conduction_bottom_at": "Γ", "least_direct_gap_eV": 2.27, "band_gap_with_spin_orbit_eV": 1.55, "least_direct_gap_with_spin_orbit_eV": 1.55}, "ground_state": {"method": "r²SCAN+rVV10", "program": "dft", "energy_above_hull_meV_per_atom": 8, "band_gap_eV": 1.44, "band_gap_with_spin_orbit_eV": 0.84, "magnetic_order": "none"}, "notes_on_the_results": {"notes": ["The remaining notes are on the crystal's structure and ground state.", "The ground state's band edges weren't searched for again with spin–orbit coupling, so its gap with that may be too wide."]}, "run_times": {"this_property": ["HSE06 single point with band energies (34 atoms, 16 k-points, bands at 4 k-points): 34 s on 32 vCPUs (AMD EPYC).", "HSE06 single point (34 atoms, 9 k-points): 21 s on 16 vCPUs (AMD EPYC).", "HSE06+SOC single point (34 atoms, 9 k-points): 67 s on 32 vCPUs (AMD EPYC).", "Together these used 59 vCPU-minutes."]}}